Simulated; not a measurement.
{"formula": "Sc5Hf5Sn6", "space_group": "Amm2", "property": "plasma frequency and Fermi velocity", "method": {"name": "r²SCAN", "program": "The DFT code and BoltzTraP2 26.3.1", "known_error": "In our tests on 28 metals, its plasma frequencies missed the measured ones by 13% in the median and were mostly too high, most of all in the magnets Fe and FeSn, at 1.7 and 2.6 times the measured."}, "notes": ["BoltzTraP2 interpolated the bands from 518 irreducible k-points. The sums over the Fermi surface are at 300 K, without spin–orbit coupling. The plasma frequency is Drude's, unscreened. All electrons are taken to have one mean free path λ, which isn't calculated. Correlations that make electrons heavier are left out.", "These are the figures of the magnetic order that is given, and can change much with that order."], "caution": "The crystal's structure or ground state is in some doubt; see the notes after the results.", "structure": {"cell": {"a": 5.821, "b": 14.499, "c": 8.414}, "sites": [["Sc", "2a", 0, 0, 0], ["Sc", "8f", 0.2508, 0.1673, 0.2611], ["Hf", "2b", 0.5, 0, 0.5237], ["Hf", "4d", 0, 0.1191, 0.6388], ["Hf", "4e", 0.5, 0.1193, 0.8765], ["Sn", "2a", 0, 0, 0.3659], ["Sn", "2b", 0.5, 0, 0.1514], ["Sn", "4d", 0, 0.1955, 0.9569], ["Sn", "4e", 0.5, 0.1969, 0.5627]], "relaxed_in": "r²SCAN", "starting_structure": "a calculated one from the Alexandria database"}, "values": {"plasma_frequency_eV": 1.79, "rms_fermi_velocity_1e5_m_per_s": 2.36, "resistivity_times_mean_free_path_1e-16_ohm_m2": 38.1, "lowest_plasma_frequency_eV": 1.49, "highest_plasma_frequency_eV": 2.22, "resistivity_times_mean_free_path_along_best_axis_1e-16_ohm_m2": 25.6, "resistivity_times_mean_free_path_along_worst_axis_1e-16_ohm_m2": 53.1}, "ground_state": {"method": "r²SCAN", "program": "dft", "energy_above_hull_meV_per_atom": 29, "magnetic_order": "antiferromagnetic", "kind_of_order_is_decided_in_this_method": false}, "notes_on_the_results": {"notes": ["The plasma frequency is 2.22 eV along a, 1.55 along c and 1.49 along b, with a root mean square of 1.79. On their own k-mesh, these sums have 0.48 states per eV and atom at the Fermi level.", "The resistivity times λ is 25.6 × 10⁻¹⁶ Ω m² along a, 48.0 along c and 53.1 along b, with a harmonic mean of 38.1.", "The remaining notes are on the crystal's structure and ground state.", "The magnetic order is undecided, since the lowest states are too close to rank with confidence. DFT often gives a metal weak moments that the real one lacks, so this one's may not be real."]}, "run_times": {"this_property": ["r²SCAN single point with band energies, 5 runs (16 atoms, 240 k-points, spin-polarised): from 2.6 min (bands at 80 k-points) to 8.6 min (bands at 518 k-points) on 16 vCPUs (Intel Xeon), summing to 23 min.", "BoltzTraP2, band interpolation and Boltzmann transport, 3 runs (16 atoms, 14 bands): from 3 s (80 irreducible k-points) to 5 s (518 irreducible k-points) on 4 vCPUs (Intel Xeon), summing to 12 s.", "Together these used 6.2 vCPU-hours."]}}